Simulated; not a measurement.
{"formula": "Zr2Pt2SnGe", "space_group": "Pm", "property": "relaxed structure and formation energy", "method": {"name": "r²SCAN", "program": "dft", "known_error": "On alloys and other crystals with few anions or none in our tests, it missed measured formation enthalpies by 0.05 eV per atom and volumes by 1.5% on average. Its competing phases and elements may have used any of our builds. Put on one zero, their energies agreed within 0.13 meV per atom in nine of ten, but about one magnetic run in fifty ended in another state."}, "notes": ["A learned potential took the relaxation's first steps, and DFT finished it. No distortion of lower symmetry was looked for, except any that an order of spins or orbitals brings, so the crystal may be unstable against one.", "The values with spin–orbit coupling rest on a further run, with no atom moved. All the others leave it out.", "The hull is built from a list of measured and predicted phases of these elements, in the same method. Most of those were relaxed by a learned potential and then loosely by DFT, which in a few left the potential's cell as it was.", "In our tests the cohesive energies of 22 transition metals missed by 0.4 eV per atom on average, and a compound carries its elements' errors in proportion.", "A label such as Zr1 counts that element's sites, in the structure's order.", "Our list of phases has no other structure of this formula, so none was compared.", "In an intermetallic compound, boride, carbide or silicide of a transition metal, the gap in r²SCAN can be too wide as well as too narrow.", "With spin–orbit coupling a gap in r²SCAN is usually too narrow, so it needn't be nearer the real one than the gap without."], "caution": "Some of these results are doubtful; see the notes after them.", "structure": {"cell": {"a": 10.871, "b": 4.439, "c": 10.874, "beta": 109.5}, "sites": [["Zr", "1a", 0, 0, 0], ["Zr", "1a", 0.2441, 0, 0.7518], ["Zr", "1a", 0.4936, 0, 0.4896], ["Zr", "1a", 0.7492, 0, 0.2475], ["Zr", "1b", 0.1213, 0.5, 0.3671], ["Zr", "1b", 0.3699, 0.5, 0.1227], ["Zr", "1b", 0.6267, 0.5, 0.8768], ["Zr", "1b", 0.8688, 0.5, 0.6216], ["Pt", "1a", 0.244, 0, 0.9993], ["Pt", "1a", 0.497, 0, 0.7473], ["Pt", "1a", 0.741, 0, 0.4919], ["Pt", "1a", 0.9981, 0, 0.2439], ["Pt", "1b", 0.1202, 0.5, 0.627], ["Pt", "1b", 0.3697, 0.5, 0.3662], ["Pt", "1b", 0.627, 0.5, 0.1278], ["Pt", "1b", 0.8777, 0.5, 0.8773], ["Sn", "1a", 0.4976, 0, 0.9989], ["Sn", "1a", 0.747, 0, 0.7472], ["Sn", "1a", 0.9967, 0, 0.4972], ["Sn", "1b", 0.371, 0.5, 0.6219], ["Ge", "1a", 0.246, 0, 0.2456], ["Ge", "1b", 0.121, 0.5, 0.8736], ["Ge", "1b", 0.6211, 0.5, 0.3703], ["Ge", "1b", 0.8735, 0.5, 0.1226]], "relaxed_in": "r²SCAN", "before_relaxation": {"source": "a calculated one from the Open Quantum Materials Database", "space_group": "Pm", "cell": {"a": 10.936, "b": 4.464, "c": 10.937, "beta": 109.48}, "sites": [["Zr", "1a", 0, 0, 0], ["Zr", "1a", 0.2446, 0, 0.7516], ["Zr", "1a", 0.4943, 0, 0.4901], ["Zr", "1a", 0.7493, 0, 0.2476], ["Zr", "1b", 0.1216, 0.5, 0.3672], ["Zr", "1b", 0.3699, 0.5, 0.1226], ["Zr", "1b", 0.6269, 0.5, 0.877], ["Zr", "1b", 0.8697, 0.5, 0.6219], ["Pt", "1a", 0.244, 0, 0.9993], ["Pt", "1a", 0.4975, 0, 0.7476], ["Pt", "1a", 0.742, 0, 0.4923], ["Pt", "1a", 0.9981, 0, 0.2437], ["Pt", "1b", 0.1208, 0.5, 0.6268], ["Pt", "1b", 0.3704, 0.5, 0.3664], ["Pt", "1b", 0.6267, 0.5, 0.1281], ["Pt", "1b", 0.878, 0.5, 0.8775], ["Sn", "1a", 0.4975, 0, 0.9989], ["Sn", "1a", 0.7476, 0, 0.7474], ["Sn", "1a", 0.9973, 0, 0.497], ["Sn", "1b", 0.3715, 0.5, 0.6218], ["Ge", "1a", 0.2464, 0, 0.246], ["Ge", "1b", 0.1214, 0.5, 0.8736], ["Ge", "1b", 0.6218, 0.5, 0.3709], ["Ge", "1b", 0.8732, 0.5, 0.1228]]}}, "values": {"formation_energy_eV_per_atom": -1.124, "energy_above_hull_meV_per_atom": 14, "cohesive_energy_eV_per_atom": 6.1, "band_gap_eV": 1.21, "gap_is_direct": true, "least_direct_gap_eV": 1.21, "density_g_per_cm3": 10.26, "volume_Å3_per_atom": 20.61, "magnetic_order": "none", "formation_energy_with_spin_orbit_eV_per_atom": -1.12, "band_gap_with_spin_orbit_eV": 1.07, "least_direct_gap_with_spin_orbit_eV": 1.07, "dimensions_of_bonding": 3, "is_polar": true, "nearest_neighbours_Å": {"Zr–Pt": 2.65, "Pt–Ge": 2.66, "Pt–Sn": 2.72}, "neighbours": {"Zr1": "4 Pt (2 at 2.66 and 2 at 2.70 Å), 5 Ge (1 at 3.08, 2 at 3.12 and 2 at 3.13 Å) and 1 Sn at 3.17 Å", "Zr2 and Zr8": "4 Pt at 2.69 to 2.77 Å, 2 Ge at 3.11 to 3.16 Å and 4 Sn at 3.12 to 3.18 Å", "Zr3 and Zr5": "4 Pt at 2.68 to 2.83 Å, 3 Ge at 3.08 to 3.12 Å and 3 Sn at 3.17 to 3.21 Å", "Zr4 and Zr6": "4 Pt at 2.65 to 2.78 Å, 2 Sn at 3.12 to 3.15 Å and 4 Ge at 3.12 to 3.14 Å", "Zr7": "4 Pt (2 at 2.73 and 2 at 2.75 Å), 1 Ge at 3.09 Å and 5 Sn (2 at 3.14, 2 at 3.15 and 1 at 3.20 Å)", "Pt1, Pt4 and Pt6": "4 Zr at 2.65 to 2.72 Å, 3 Ge at 2.67 to 2.72 Å and 1 Sn at 2.76 to 2.78 Å", "Pt2": "4 Sn (3 at 2.72 and 1 at 2.73 Å) and 4 Zr (2 at 2.75, 1 at 2.77 and 1 at 2.79 Å)", "Pt3, Pt7 and Pt8": "4 Zr at 2.68 to 2.78 Å, 2 Ge at 2.66 to 2.70 Å and 2 Sn at 2.75 to 2.76 Å", "Pt5": "1 Ge at 2.68 Å, 4 Zr (3 at 2.71 and 1 at 2.83 Å) and 3 Sn (2 at 2.73 and 1 at 2.75 Å)", "Sn1, Sn2, Sn3 and Sn4": "4 Pt at 2.72 to 2.78 Å and 6 Zr at 3.12 to 3.21 Å", "Ge1, Ge2, Ge3 and Ge4": "4 Pt at 2.66 to 2.72 Å and 6 Zr at 3.08 to 3.16 Å"}, "lowest_mixture_of_other_formulas": [{"formula": "ZrPtGe", "space_group": "F-43m", "share_of_atoms": 0.5, "formation_energy_eV_per_atom": -1.122, "structure_is_by_analogy": true}, {"formula": "ZrPtSn", "space_group": "F-43m", "share_of_atoms": 0.5, "formation_energy_eV_per_atom": -1.153, "structure_is_from": "the Materials Project"}], "energy_above_that_mixture_meV_per_atom": 14}, "notes_on_the_results": {"notes": ["The formation energy is relative to ω-Zr (lower in r²SCAN than its usual form), fcc Pt, grey Sn and diamond Ge.", "The ZrPtGe in the mixture lies 58 meV per atom below a measured form, which is in space group Pnma (COD 8103046).", "No moments survive from a start with parallel spins.", "The band gap is direct, at Γ.", "Its band edges weren't searched for again with spin–orbit coupling, so its gap with that may be too wide."]}, "run_times": {"relaxation_and_ground_state": ["The learned potential PET-MAD, first guess at the structure, which DFT may not use (24 atoms): 11 s on 4 vCPUs (AMD EPYC).", "r²SCAN single point, 2 runs (24 atoms): 22 s (24 k-points, spin-polarised) and 22 s (84 k-points) on 16 vCPUs (AMD EPYC).", "r²SCAN single point (24 atoms, 16 k-points): 24 s on 4 vCPUs (AMD EPYC).", "r²SCAN relaxation (24 atoms, 24 k-points, 4 steps): 20 s on 16 vCPUs (Intel Xeon).", "r²SCAN single point with band energies, 2 runs (24 atoms, 24 k-points): 14 s (bands at 10 k-points) and 33 s (bands at 57 k-points) on 16 vCPUs (AMD EPYC).", "r²SCAN+SOC single point with band energies (24 atoms, 16 k-points, bands at 12 k-points): 50 s on 16 vCPUs (AMD EPYC).", "Together these used 45 vCPU-minutes."]}}